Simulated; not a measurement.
{"formula": "Mo5NiIr4", "space_group": "P4/mmm", "property": "Bader charges", "method": {"name": "r²SCAN, with Bader's analysis of the density", "program": "our DFT code", "known_error": "In our tests on over 100 crystals, our DFT code's and VASP's mean charges of an element differed by 0.01 e in the median, and by about 0.3 e at most, in perchlorates, where our DFT code's match a calculation with all the electrons."}, "notes": ["Sites are numbered by element in the order of the structure's list, and are given only where an element's atoms differ by 0.05 e or more.", "A Bader charge is not an oxidation state: in a salt it's usually smaller, and in an alloy it also counts how the atoms share the space.", "Our own script averages the atoms' charges, and gives any maximum of the density on a bond between two like atoms of a non-metal or metalloid to those atoms.", "Electrons between the atoms, as in an electride, count as an atom's unless the density has a maximum there.", "The values leave out spin–orbit coupling."], "caution": "The crystal's structure or ground state is in some doubt; see the notes after the results.", "structure": {"cell": {"a": 2.735, "c": 19.29}, "sites": [["Mo", "1a", 0, 0, 0], ["Mo", "2g", 0, 0, 0.203], ["Mo", "2g", 0, 0, 0.4059], ["Ni", "1d", 0.5, 0.5, 0.5], ["Ir", "2h", 0.5, 0.5, 0.1016], ["Ir", "2h", 0.5, 0.5, 0.3047]], "relaxed_in": "r²SCAN", "starting_structure": "a calculated one from the Alexandria database"}, "values": {"mean_charges_e": {"Mo": 0.78, "Ni": -0.49, "Ir": -0.85}, "charges_of_unlike_sites_e": {"Mo1": 0.85, "Mo2": 0.86, "Mo3": 0.66}, "mean_basin_volumes_Å3": {"Mo": 12.9, "Ni": 12.7, "Ir": 16.7}}, "ground_state": {"method": "r²SCAN", "program": "our DFT code", "energy_above_hull_meV_per_atom": 55, "magnetic_order": "ferromagnetic", "kind_of_order_is_decided_in_this_method": false}, "notes_on_the_results": {"notes": ["The remaining notes are on the crystal's structure and ground state.", "The magnetic order is undecided, since the lowest states are too close to rank with confidence. DFT often gives a metal weak moments that the real one lacks, so this one's may not be real."]}, "run_times": {"this_property": ["Our DFT code, r²SCAN single point with Bader charges (10 atoms, 676 k-points, spin-polarised): 56 s on 16 vCPUs (AMD EPYC)."]}}